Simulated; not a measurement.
{"defect": "a dangling bond on Ge, backed by three Ge", "passivant": "OH", "place": "1.5 Å into the Ge from interface 2, Ge(001) under GeO₂", "stack": "GeO₂ on Ge(001)", "series": ["one dangling bond's passivants (at H101, a dangling bond on Ge, backed by three Ge) in a stack of GeO₂ on Ge(001), by the passivant", "OH on the dangling bonds in a stack of GeO₂ on Ge(001)"], "model": "The clean cell has 193 atoms and is 11.4 × 11.4 Å in the plane. It repeats 18 Å of Ge and 11 Å of amorphous GeO₂, with no vacuum. In the plane the Ge has r²SCAN's lattice constant (a = 5.677 Å). The film is one small, fully bonded network of about 3.6 g/cm³, which stands in for the glass. The channel's atoms with one, two and three bonds to O number 4, 4 and 0 at interface 1, and 1, 4 and 3 at interface 2. The cell is one of 48 networks that were annealed by switching bonds under a model of springs, with six H atoms on chosen sorts of site. The learned potential PET-MAD relaxed the lowest, and r²SCAN chose among eight for a low energy, a clean gap, a small field in the channel and a usual density. The cell was aged until 47 anneals and pushes with PET-MAD proposed nothing that r²SCAN put 0.01 eV lower. r²SCAN then relaxed its atoms and its period. A real interface has many local structures, and this is only one.", "method": "Plane-wave PAW DFT in our DFT code, with waves that fade out about a cutoff of 510 eV and end at 561, the one k-point (¼, ¼, ¼) and 0.01 eV of Gaussian smearing. The meta-GGA r²SCAN and the screened hybrid HSE06 each relaxed all the atoms, at a fixed lattice. The learned potential PET-MAD, which knows no charge, relaxed 10 starts of the bare defect and 48 with the passivant, and proposed their forms. Rough neutral single points, and then the relaxed states' orbitals, suggested which charges could be stable with the Fermi level between about -1.6 and 2.0 eV on HSE06's scale below. No charge past ±4 was tried, nor past ±2 in a cell that differs from the clean one only by an O atom or an added H. r²SCAN relaxed the likeliest forms, and any that were built by rule, with the charge +1, 0 or −1 when bare and 0 with the passivant. In each charge that the passivated one held, it also relaxed any new form among the lowest two that another learned potential found from those forms and 32 or more distortions. For the passivated defect that search had two rounds, whose starts and forms are counted together, repeats included. The second had more and other distortions, and handed up to twice as many forms to r²SCAN. HSE06 relaxed the lowest of them, and further starts. Each charge's lowest state was then solved again with a free spin and a search for lower electronic states. A charge counts only if it stays at the defect, and its periodic images are removed by this study's own solution of Komsa and Pasquarello's model for layered dielectrics. The single points are only of the charges that HSE06 holds. So small a cell can't show a shallow level. A layer's band edges are calculated apart, in the same functional on a k-mesh, and lined up by the potential at its inner atoms. They are the bulk material's, and lack a thin layer's confinement, though a monolayer's are those of the lone sheet. A crystal's have r²SCAN's shift from spin–orbit coupling, which nothing else has, and a glass's lie in the tails of its bands. No energy has vibrations or temperature.", "known_errors": "Against 10 measured activation energies of H₂'s reaction with dangling bonds and of the H's loss, with zero-point terms, HSE06 was 0.35 eV off on average (16% of their size). That missed our marks, but beat predicting no change between like cases. The others' mean misses were: HISS 0.36 eV (17%), r²SCAN 0.39 eV (18%). At the Si and Ge of a channel, its barriers counted from H₂ in the gas were on average 0.33 eV too low (21%), and its energies to free an H atom 0.48 eV too high (18%). Some of the measured barriers count from H₂ dissolved in the oxide, which could move that first error by 0.1 eV (6%) either way. Those are all in Si, SiGe, SiC or SiO₂, and no other material's, passivant's or step's energy was checked. r²SCAN's anharmonic X–H stretches were on average 2.6% from 12 measured ones, some of them on free surfaces. That failed our check, as it did no better between like cases than predicting no change. Against 10 measured levels of dangling bonds at Si and SiC under SiO₂, HSE06 was 0.58 eV off on average (28% of the gap). That failed our check, as it did no better between like cases than predicting no change. On Si its +1/0 levels were on average 0.31 eV too low (28%), and its 0/−1 levels 0.13 eV too high (12%). On SiC those of a C adatom over a second-layer C, which may not be the measured centre, were 2.01 eV too high (62%). Against 46 measured levels of main-group defects in bulk crystals, placed in the middle of such stacks' channels, HSE06 gave a value for 43, and was 0.13 eV off on average (7% of the gap). That missed our marks, but beat predicting no change between like cases. Against 24 measured levels of transition metals placed likewise, HSE06 was 0.18 eV off on average (13% of the gap). That passed our check. Against 9 measured levels in insulators, which are less surely assigned, HSE06 gave a value for 7, and was 0.54 eV off on average (8% of the insulator's calculated gap), mostly too low. That missed our marks, but beat predicting no change between like cases. Against 36 measured valence offsets at insulators, HSE06 was 0.73 eV off on average (36% of their size), mostly too low. That missed our marks, but beat predicting no change between like cases. HSE06's isotropic hyperfine couplings were a median of 22% from 9 measured ones. That missed our marks, but beat predicting no change between like cases. This stack's HSE06 barrier for holes from Ge into amorphous GeO₂, as a mean over its interfaces, is 0.64 eV (16%) under the median of 3 laboratories' measurements, which span 0.9 eV. A 4×4 k-mesh moved r²SCAN's formation energies of seven defects by up to 0.03 eV (about 1%) in a stack on Si that is 12 Å wide, and a Si vacancy's by 0.18 eV (about 5%) in one of 11 Å. The search for forms had one round unless the method says two, and it can miss a lower one, above all in a glass. After one round, a harder search put some charge over 0.1 eV lower in r²SCAN in 18 of 70 random defects, by 0.55 eV on average (19% of those formation energies) and up to 1.3. After two, a third round did so in 8 of 50 others, by 0.47 eV on average (23% of those formation energies) and up to 1.0. A state with fewer than two unpaired electrons had our DFT code's light search for lower electronic states, and its standard one lowered none of 180 such states. In 139 defects, VASP's r²SCAN levels on the same structures differed by 0.02 eV on average (0.8% of the first layer's HSE06 gap). In 73 cases drawn at random, a wider search from another seed found a passivated form over 0.1 eV lower in r²SCAN for 21, by up to 3.44 eV (74% of its binding energy). In 69 cases, VASP's r²SCAN binding energy on the same structures differed by 0.03 eV on average (0.5%).", "notes": ["The stack was built round an H atom at this site, so a larger passivant may have less room than one that was there as the insulator grew.", "In each charge the search preferred forms in which the passivant stays as a cap on that atom. One with other bonds can be lower.", "Bare: At a level outside the gap of Ge, one of the two charges would in time give its carrier to those bands. It stays at the defect here, since this thin cell's gap is wider or its own atoms hold it.", "With the passivant: No other charge was run, as no form had an orbital at the defect that could take one in that range. This cell can't show a shallow level."], "conventions": "Edges, levels and orbitals count from each functional's own valence edge of Ge, where that layer comes nearest to the bare defect. A built-in field makes that edge vary with depth, which moves any energy that changes the charge. A binding energy is what it takes to remove the passivant, and a reaction energy is negative where passivation gives energy off. An energy at an edge or at mid-gap has the Fermi level there in Ge, and each defect in its lowest held charge. Atoms keep their numbers in the clean stack, added ones follow those, and z runs across the layers. Each near atom is at its periodic image nearest the defect, so a bond may cross the cell's edge. An IAO charge is an atom's charge in our DFT code's intrinsic atomic orbitals.", "band_edges_eV": {"HSE06": {"Ge": {"valence": 0.0, "conduction": 0.67}, "amorphous GeO₂": {"valence": -3.17, "conduction": 2.01}}, "HISS": {"Ge": {"valence": 0.0, "conduction": 0.93}, "amorphous GeO₂": {"valence": -3.67, "conduction": 2.62}}, "TASK": {"Ge": {"valence": 0.0, "conduction": 0.73}, "amorphous GeO₂": {"valence": -2.78, "conduction": 2.45}}, "r²SCAN": {"Ge": {"valence": 0.0, "conduction": 0.26}, "amorphous GeO₂": {"valence": -2.48, "conduction": 1.46}}, "G₀W₀ from HSE06, in the bulk crystal, on HSE06's scale, with no like correction to the defect's levels": {"known_error": "G₀W₀'s edges aren't shown to be better than the hybrids'.", "Ge": {"valence": -0.51, "conduction": 0.27}}}, "binding_energy_eV": {"against a free OH radical": {"with both in charge 0": {"HSE06": 3.64, "HISS": 3.72, "r²SCAN": 3.74}, "at the valence edge": {"HSE06": 3.64, "HISS": 3.72, "r²SCAN": 3.58}, "at mid-gap": {"HSE06": 3.33, "HISS": 3.53, "r²SCAN": 3.45}, "at the conduction edge": {"HSE06": 3.0, "HISS": 3.06, "r²SCAN": 3.31}}}, "reaction_energy_at_mid-gap_eV": {"exchanging atoms with O₂ molecules and H₂ molecules": {"HSE06": -2.94, "HISS": -3.3, "r²SCAN": -3.0}, "from H₂O, giving off 1/2 H₂": {"HSE06": -0.32, "HISS": -0.54, "r²SCAN": -0.51}}, "effect on the gap of Ge": {"bare, it has a deep level in the gap; with the passivant, it is neutral across the gap": ["HSE06", "HISS"], "bare, it has the charge −1 across the gap, as a fixed charge or an ionised acceptor; with the passivant, it is neutral across the gap": ["r²SCAN"]}, "lowest_held_charges_as_the_Fermi_level_rises_through_that_gap": {"bare": {"HSE06": ["0", "−1"], "HISS": ["0", "−1"], "TASK": ["−1"], "r²SCAN": ["−1"]}, "passivated": {"HSE06": ["0"], "HISS": ["0"], "r²SCAN": ["0"]}}, "charge_transition_levels_eV": {"bare": {"+1/0": {"HSE06": -0.5, "HISS": -0.43}, "0/−1": {"HSE06": 0.02, "HISS": 0.27, "TASK": -0.08, "r²SCAN": -0.17}}, "passivated": "No deep level was found."}, "agreement_of_the_functionals": {"spread_of_the_binding_energy_at_mid-gap": "0.20 eV, or 6% of HSE06's binding energy", "all_give_the_reaction_with_the_elements_one_sign": true, "all_give_one_effect_on_the_gap": false}, "bare_at_mid-gap_in_HSE06": [{"charge": "−1", "net_spin_moment_mu_B": 0, "atoms": [{"atom": "Ge6", "bonds_angstrom": {"Ge16": 2.471, "Ge100": 2.473, "Ge9": 2.493}, "bond_angles_degrees": [95.8, 98.0, 103.7], "iao_charge": -0.21, "iao_charge_in_the_clean_stack": -0.02}], "largest_move_of_a_host_atom_angstrom": {"within 5 Å": 0.57, "beyond": 0.06}, "localised_orbitals": [{"eV": -0.4, "spin": "both", "filling": 1.0, "share_on_the_near_atoms": 0.59, "largest_shares": {"Ge6": 0.3, "Ge9": 0.07, "Ge16": 0.07, "Ge21": 0.05}}], "included_correction_for_periodic_images_eV": 0.05}], "passivated_in_HSE06": [{"charge": "0", "net_spin_moment_mu_B": 0, "atoms": [{"atom": "O194", "bonds_angstrom": {"H195": 0.982, "Ge6": 1.786}, "bond_angles_degrees": [108.1], "iao_charge": -0.82}, {"atom": "H195", "bonds_angstrom": {"O194": 0.982}, "iao_charge": 0.37}, {"atom": "Ge6", "bonds_angstrom": {"O194": 1.786, "Ge16": 2.408, "Ge9": 2.429, "Ge100": 2.435}, "bond_angles_degrees": [100.4, 102.6, 106.8, 109.7, 114.2, 120.5], "iao_charge": 0.38, "iao_charge_in_the_clean_stack": -0.02}], "new_bonds_angstrom": {"Ge6–O194": 1.79, "O194–H195": 0.98}, "largest_move_of_a_host_atom_angstrom": {"within 5 Å": 0.15, "beyond": 0.07}, "included_correction_for_periodic_images_eV": 0.0, "near_atoms_angstrom": {"O194": [0.33, 0.46, 0.14], "H195": [0.51, 0.32, -0.82], "Ge6": [-0.84, -0.78, 0.68], "O168": [0.85, 0.48, -2.39], "Ge100": [-2.1, -1.47, -1.29], "Ge9": [0.58, -2.37, 1.85], "Ge16": [-2.24, 0.54, 2.12], "O149": [-1.0, -1.62, -2.67], "Ge128": [1.75, 2.02, -2.14], "Ge3": [2.45, 2.38, 0.34], "Ge116": [-0.18, -0.35, -3.55], "Ge11": [0.61, 3.32, 1.7], "O176": [-3.32, -0.35, -1.86], "Ge12": [3.34, 0.58, 1.8], "Ge17": [1.95, -0.87, 3.24], "Ge24": [-0.72, 1.98, 3.32], "O174": [-2.37, 3.18, -0.14], "Ge7": [-3.49, 2.05, 0.71], "O178": [0.47, 3.1, -2.66], "O160": [-2.83, -3.05, -1.0], "Ge22": [-0.89, -3.83, 3.17]}}], "hydrogen's_vibrations_in_r²SCAN": {"charge": "0", "stretches_with_only_that_bond's_atoms_moving_per_cm": [{"bond": "O194–H195", "length_angstrom": 0.986, "with_H": {"harmonic": 3247, "anharmonic_fundamental": 2900}, "with_D": {"harmonic": 2364, "anharmonic_fundamental": 2183}}]}, "higher_forms_with_the_passivant": {"charge 0": {"r²SCAN": [{"eV_higher": 0.24, "net_spin_moment_mu_B": 0, "new_bonds_angstrom": {"Ge6–O194": 1.82, "O194–H195": 0.97}}, {"eV_higher": 0.57, "net_spin_moment_mu_B": 0, "new_bonds_angstrom": {"Ge3–O168": 1.81, "Ge6–O194": 1.79, "Ge116–Ge128": 2.53, "O194–H195": 0.97}, "broken_bonds_angstrom": {"Ge3–Ge128": 3.44, "Ge116–O168": 3.78}}]}}, "run_times": ["r²SCAN relaxation in our DFT code, 8 runs (192 to 193 atoms): 111 to 294 s each on 16 vCPUs (AMD EPYC).", "search of the defect's forms with the learned potential PET-MAD, 3 runs (192 to 194 atoms): 124 to 234 s each on 16 vCPUs (AMD EPYC, Intel Xeon).", "r²SCAN single point with a search for lower states in our DFT code, 3 runs (192 to 193 atoms): 155 to 267 s each on 16 vCPUs (AMD EPYC).", "r²SCAN rough single points on the proposed forms in our DFT code, 2 runs (192 to 194 atoms): 126 to 177 s each on 16 vCPUs (AMD EPYC, AMD EPYC 9755).", "HSE06 relaxation in our DFT code (193 atoms): 317 s on 32 vCPUs (AMD EPYC).", "HSE06 single point with a search for lower states in our DFT code, 4 runs (192 to 193 atoms): 40 to 51 s each on one H200.", "HSE06 relaxation in our DFT code, 3 runs (192 atoms): 18 to 32 s each on one H200.", "HISS single point with a search for lower states in our DFT code, 4 runs (192 to 193 atoms): 55 to 70 s each on one H200.", "TASK single point with a search for lower states in our DFT code, 4 runs (192 to 193 atoms): 150 to 564 s each on 16 vCPUs (AMD EPYC).", "r²SCAN relaxation in our DFT code, 6 runs (194 atoms): 13 to 17 s each on one H100.", "relaxations with a learned potential, and not DFT, 2 runs (194 atoms): 6 to 10 s each on one shared H100.", "r²SCAN single point with a search for lower states in our DFT code (194 atoms): 15 s on one H100.", "HSE06 relaxation in our DFT code (194 atoms): 33 s on one H100.", "HSE06 single point with a search for lower states in our DFT code (194 atoms): 43 s on one H100.", "HISS single point with a search for lower states in our DFT code (194 atoms): 57 s on one H100.", "r²SCAN displacements of hydrogen in our DFT code (194 atoms): 582 s on 16 vCPUs (Intel Xeon 6975P-C)."]}